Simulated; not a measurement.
{"material": "amorphous As₃₉Ge₁₈Te₂₈Se₁₅", "family": "selector and phase-change alloys", "design": {"base": "As", "second": "Ge", "second_percent": 18, "third": "Te", "third_percent": 28, "fourth": "Se", "fourth_percent": 15}, "nominal_atomic_percent": {"As": 39.0, "Ge": 18.0, "Se": 15.0, "Te": 28.0}, "method": "One cell of this glass, which learned potentials quenched from the melt and DFT then relaxed. One cell's values scatter about the glass's. The melts were cooled under a load, which was chosen to bring six trial glasses near their measured densities. So fast a quench leaves more disorder than a real glass has, and the composition may really crystallise or unmix. VASP then calculated the cells in r²SCAN+rVV10 at one k-point, without spin. A cell counts as relaxed if no force is over 0.15 eV/Å. A learned potential proposes how the ions follow a strain or a field, and directions in which it slides are pinned. That can leave one cell's modulus a fifth too high. The moduli are Voigt's averages, an upper bound. Neighbours are counted within 0.4 Å of the sum of their covalent radii but not across four-membered rings, and their means are over the atoms. The mean bond length averages each kind of bond's median. The formation energy is from the elements' crystals and molecules, whose runs had their own cutoff and k-meshes, with no correction. The electrons' responses are plain r²SCAN's. The spectrum is of independent electrons on a finer mesh, with the empty bands raised by HSE06's shift. Tauc's line is fitted where α is 100,000 to 400,000 per cm. The index is at 1550 nm, from that spectrum alone. The index leaves out the defects' absorption, below the Tauc gap or under 0.25 eV in r²SCAN. A nearly gapless cell's index can be a fifth from the others'.", "check_against_measurements": {"summary": "Against measurements on chalcogenide films and glasses, this method's mean error, and its root-mean-square error in a change, were: density 3% low and 4% (32 cases, and 1 with no value); Young's modulus 14% low and 20% (32 cases); index 7% high and 11% (18 cases); dielectric constant κ 4% high and 24% (8 cases, and 2 with no value); Tauc gap 22% low and 29% (27 cases). Over amorphous materials of all sorts, they were 1% high and 2% for 50 bond lengths, and 1% high and 13% for 53 coordination numbers. Between like materials the Tauc gap did no better than predicting no change. There were too few cases to judge dielectric constant κ. No formation energy or thermal conductivity was compared.", "properties": {"density": {"bar": "met", "least_change_taken_as_resolved": "10%"}, "Young's modulus": {"bar": "missed, with an error in a change of 20%, against a bar of 13% and 44% for predicting no change", "least_change_taken_as_resolved": "22%"}, "refractive index": {"bar": "missed, with an error in a change of 11%, against a bar of 3.5% and 22% for predicting no change", "least_change_taken_as_resolved": "13%"}, "mean bond length": {"bar": "missed, with an error in a change of 2.7% among films, against a bar of 2% and 22% for predicting no change", "least_change_taken_as_resolved": "4%"}, "mean coordination number": {"bar": "missed, with an error in a change of 13% (15% among films), against a bar of 10% and 69% for predicting no change", "least_change_taken_as_resolved": "17%"}}, "failed": {"Tauc gap, between like materials": "an error in a change of 29%, against a bar of 9% and 24% for predicting no change"}}, "atoms_in_the_cell": {"As": 38, "Ge": 18, "Se": 15, "Te": 28}, "density_g_per_cm3": 4.906, "youngs_modulus_gpa": 24.058, "mean_coordination": 2.788, "mean_bond_length_angstrom": 2.535, "formation_energy_ev_per_atom": 0.034, "bulk_modulus_gpa": 17.767, "shear_modulus_gpa": 9.44, "failures": [], "structure_from_the_learned_potential": {"cubic_cell_side_angstrom": 14.341, "positions_angstrom": {"As": [[3.211, 1.115, 8.283], [9.96, 12.643, 4.12], [12.444, 5.301, 2.444], [11.94, 0.223, 6.106], [5.213, 9.871, 6.847], [7.436, 11.519, 12.259], [3.819, 7.458, 0.834], [11.731, 12.081, 5.741], [6.701, 9.241, 1.686], [4.145, 3.111, 11.704], [6.454, 10.843, 8.697], [6.927, 2.489, 3.817], [9.88, 8.674, 13.982], [3.68, 11.104, 13.891], [5.247, 9.14, 14.026], [7.473, 12.829, 7.632], [13.687, 7.267, 13.861], [8.429, 9.303, 8.558], [2.749, 10.339, 10.534], [10.054, 0.755, 4.57], [8.2, 8.912, 11.019], [6.394, 6.893, 3.437], [6.15, 3.092, 13.159], [4.748, 1.606, 0.249], [12.876, 7.177, 4.035], [10.411, 0.17, 8.105], [13.103, 11.04, 11.55], [1.885, 3.248, 8.363], [7.723, 1.419, 12.161], [10.579, 8.615, 11.599], [9.122, 4.864, 4.982], [5.523, 5.752, 1.416], [0.246, 5.708, 1.23], [5.303, 10.147, 3.536], [5.065, 4.506, 9.904], [0.722, 12.536, 11.719], [7.1, 9.784, 5.176], [13.139, 2.114, 13.245]], "Ge": [[9.459, 7.033, 6.111], [4.834, 2.434, 2.518], [11.391, 12.828, 11.912], [0.699, 2.499, 6.319], [12.32, 5.486, 12.865], [4.688, 1.228, 10.29], [0.72, 9.462, 9.248], [13.378, 3.402, 3.697], [2.258, 13.839, 2.144], [6.506, 13.721, 12.745], [13.159, 5.993, 6.197], [4.737, 6.513, 11.296], [0.86, 6.602, 7.499], [0.194, 13.879, 3.548], [5.482, 13.59, 6.387], [7.929, 12.072, 5.321], [9.101, 11.05, 13.999], [12.297, 0.776, 11.354]], "Se": [[10.694, 12.802, 14.203], [7.913, 11.321, 1.692], [3.531, 0.82, 3.676], [1.299, 3.708, 4.354], [2.062, 9.669, 12.737], [10.662, 6.229, 11.335], [4.951, 1.58, 6.722], [4.258, 8.046, 4.101], [7.545, 7.291, 7.558], [7.086, 1.426, 9.83], [3.725, 4.544, 2.514], [6.338, 13.459, 4.175], [13.099, 10.836, 9.174], [5.996, 13.962, 0.714], [4.499, 13.497, 11.408]], "Te": [[7.641, 4.385, 10.443], [3.077, 5.904, 13.176], [4.133, 8.275, 9.534], [11.008, 3.509, 13.937], [0.926, 14.27, 6.037], [11.413, 6.972, 7.816], [14.094, 4.023, 11.648], [0.167, 0.227, 10.135], [14.105, 13.214, 14.057], [1.93, 0.664, 14.224], [1.003, 7.447, 3.044], [8.466, 3.208, 1.836], [8.638, 1.478, 6.677], [12.459, 3.354, 6.24], [7.309, 6.664, 12.107], [3.515, 11.899, 6.616], [2.531, 11.214, 1.91], [9.131, 5.975, 2.601], [1.233, 9.049, 6.704], [6.463, 4.774, 5.19], [0.174, 7.0, 9.999], [12.202, 8.971, 0.86], [9.227, 12.318, 10.505], [11.037, 2.228, 9.601], [9.803, 8.683, 4.121], [3.064, 5.267, 7.156], [13.503, 11.532, 3.841], [12.76, 1.164, 2.51]]}}, "structure_relaxed_by_dft": {"cubic_cell_side_angstrom": 14.449, "positions_angstrom": {"As": [[3.249, 1.073, 8.401], [9.999, 12.693, 4.155], [12.527, 5.479, 2.492], [11.979, 0.353, 5.949], [5.22, 9.871, 6.799], [7.525, 11.594, 12.285], [3.787, 7.528, 0.963], [11.841, 12.307, 5.762], [6.86, 9.27, 1.642], [4.145, 3.091, 11.833], [6.459, 10.83, 8.677], [6.928, 2.66, 3.938], [10.005, 8.721, 13.948], [3.712, 11.168, 14.103], [5.215, 9.195, 14.228], [7.493, 12.862, 7.691], [13.822, 7.288, 13.901], [8.469, 9.313, 8.489], [2.752, 10.442, 10.658], [9.963, 0.742, 4.494], [8.375, 9.016, 10.969], [6.429, 6.829, 3.504], [6.125, 3.067, 13.312], [4.814, 1.523, 0.325], [13.127, 7.383, 4.016], [10.556, 0.125, 8.033], [13.166, 11.162, 11.711], [1.876, 3.144, 8.551], [7.759, 1.464, 12.266], [10.743, 8.563, 11.563], [9.567, 4.767, 5.043], [5.478, 5.74, 1.425], [0.177, 5.667, 1.176], [5.46, 10.267, 3.454], [5.111, 4.515, 10.031], [0.679, 12.631, 12.061], [7.128, 9.802, 5.212], [13.401, 2.096, 13.162]], "Ge": [[9.671, 7.001, 6.157], [4.865, 2.403, 2.586], [11.451, 12.948, 11.894], [0.312, 2.498, 6.632], [12.466, 5.474, 12.921], [4.746, 1.228, 10.391], [0.735, 9.569, 9.37], [13.414, 3.549, 3.779], [2.254, 13.948, 2.245], [6.621, 13.814, 12.836], [13.249, 6.21, 6.232], [4.697, 6.592, 11.363], [0.859, 6.63, 7.593], [0.243, 14.04, 3.735], [5.528, 13.649, 6.407], [7.979, 12.107, 5.378], [9.226, 11.111, 13.991], [12.391, 0.785, 11.333]], "Se": [[10.77, 12.91, 14.185], [7.997, 11.384, 1.558], [3.574, 0.77, 3.776], [1.159, 3.642, 4.636], [2.103, 9.735, 12.874], [10.672, 6.154, 11.505], [4.989, 1.523, 6.834], [4.25, 8.239, 3.878], [7.671, 7.248, 7.548], [7.139, 1.478, 9.948], [3.673, 4.47, 2.417], [6.448, 13.565, 4.208], [13.293, 11.023, 9.317], [6.1, 13.985, 0.707], [4.636, 13.572, 11.487]], "Te": [[7.693, 4.525, 10.597], [3.102, 5.976, 13.275], [4.159, 8.414, 9.628], [11.481, 3.511, 14.344], [0.866, 14.328, 6.265], [11.573, 7.336, 7.874], [14.169, 4.074, 11.521], [0.325, 0.251, 10.416], [14.127, 13.497, 14.309], [2.031, 0.659, 14.4], [1.137, 7.396, 2.906], [8.338, 3.31, 1.842], [8.683, 1.388, 6.698], [12.068, 3.797, 6.09], [7.282, 6.855, 12.154], [3.564, 11.926, 6.512], [2.504, 11.299, 1.968], [9.194, 5.987, 2.726], [1.271, 9.115, 6.846], [6.22, 4.855, 5.224], [0.185, 7.107, 10.091], [12.308, 9.05, 0.723], [9.298, 12.357, 10.49], [11.207, 2.194, 9.512], [10.016, 8.61, 4.155], [3.03, 5.219, 7.38], [13.525, 11.72, 3.781], [12.922, 1.226, 2.652]]}}, "run_times": ["melt and quench on a learned NEP in LAMMPS, and an anneal on PET-MAD-S 1.6, 6 runs (99 to 101 atoms): 1,169 to 1,225 s each on 4 vCPUs (AMD EPYC).", "r²SCAN+rVV10 relaxation in VASP, 6 runs (99 to 101 atoms): 282 to 986 s each on 16 vCPUs (AMD EPYC, Intel Xeon).", "r²SCAN response to a field in VASP, with no result: 6,230 s on 16 vCPUs (AMD EPYC).", "r²SCAN+rVV10 elastic constants in VASP, 6 runs (99 to 101 atoms): 596 to 1,082 s each on 16 vCPUs (AMD EPYC, Intel Xeon).", "HSE06 levels in VASP, 4 runs (99 to 101 atoms): 172 to 251 s each on 16 vCPUs (AMD EPYC, Intel Xeon).", "r²SCAN optical spectrum in VASP, 4 runs (99 to 101 atoms): 416 to 1,192 s each on 16 vCPUs (AMD EPYC, Intel Xeon).", "r²SCAN response to a field in VASP, 3 runs (99 to 101 atoms): 2,056 to 2,233 s each on 16 vCPUs (AMD EPYC).", "r²SCAN+rVV10 force constants in VASP, 3 runs (99 to 101 atoms): 329 to 714 s each on 16 vCPUs (AMD EPYC, Intel Xeon)."]}